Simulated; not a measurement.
{"formula": "Y2Si2O7", "space_group": "C2/m", "property": "lattice thermal conductivity", "of": {"temperature_K": 600}, "method": {"name": "the phonons' Boltzmann equation with three-phonon, four-phonon and isotope scattering, and wave-like tunnelling between branches, on forces from r²SCAN", "program": "The DFT code, phono3py 4.13 and FourPhonon 1.3, with our own scripts for the force constants", "known_error": "In our test of r²SCAN near 300 K on 7 crystals with such strongly damped phonons, it was typically a factor of 1.4 from the measured value, and mostly too low."}, "notes": ["The conductivity is a mean over directions, for the perfect lattice as it is at 0 K, whether or not that survives to this temperature.", "The force constants were fitted to the forces in 128 randomly displaced supercells, with Born charges found by perturbation theory with r²SCAN.", "The strongest bonds set the cubic forces' share, which says little of a loosely held atom.", "The carriers' medians are weighted by the heat that each mode carries, and that of the free path needn't be the product of the other two. These medians follow whichever modes still carry the heat, so more scattering can raise them.", "Branches are counted from the lowest at each wavevector.", "The phonons' mesh has 770 wavevectors, and a listed mode's share of the heat is that of all its equivalent wavevectors together. The modes nearest Γ also stand for the longer waves that the mesh misses, so their shares, and those of the lowest frequencies, depend on the mesh. The four-phonon rates are sampled at random, so the lifetime and share of a mode that is scattered mostly that way can be far off.", "Tunnelling between branches is in the conductivity, and is left out of the shares of the heat and of the medians. Tunnelling isn't calculated again for any figure in grains, with one isotope or without four-phonon scattering.", "The grains' walls are taken to scatter every phonon.", "Wavevectors q are in the reciprocal axes of the conventional cell.", "The remaining notes are on the crystal's structure and ground state.", "The gap in r²SCAN is typically 20 to 30% too narrow, by our tests."], "caution": "Some of these results are doubtful; see the notes after them.", "values": {"conductivity_W_per_m_K": 4.0, "conductivity_by_axis_W_per_m_K": {"a": 5.0, "b": 3.0, "c": 3.9}, "isotopically_pure_conductivity_W_per_m_K": 4.0, "conductivity_in_100_nm_grains_W_per_m_K": 3.2, "lattice_thermal_diffusivity_mm2_per_s": 1.4, "isochoric_heat_capacity_MJ_per_m3_K": 2.81, "heat_carriers": {"median_free_path_nm": 12, "median_speed_km_per_s": 3.5, "median_lifetime_ps": 3.0, "percent_of_heat_capacity_that_carries_half_the_heat": 0.92}, "frequency_below_which_heat_is_carried_cm-1": {"50%": 78, "90%": 353}, "percent_of_heat_by_frequency_cm-1": {"0 to 100": 61, "100 to 200": 21, "200 to 300": 5, "300 to 400": 4, "400 to 500": 2, "500 to 600": 2, "over 600": 4}, "percent_of_heat_by_branch": {"1": 26, "2": 28, "3": 15, "4": 5, "5": 3, "6": 2, "7 to 33": 21}, "modes_that_carry_the_most_heat": [{"branch": 3, "at": "q = (0, 0, 1/11)", "equivalent_wavevectors": 2, "frequency_cm-1": 46, "speed_km_per_s": 7.1, "lifetime_ps": 16, "percent_of_heat": 2.8}, {"branch": 1, "at": "q = (0, 1/5, 1/11)", "equivalent_wavevectors": 4, "frequency_cm-1": 30, "speed_km_per_s": 3.4, "lifetime_ps": 34, "percent_of_heat": 2.7}, {"branch": 1, "at": "q = (1/7, 0, 0)", "equivalent_wavevectors": 2, "frequency_cm-1": 29, "speed_km_per_s": 4.4, "lifetime_ps": 33, "percent_of_heat": 2.5}, {"branch": 2, "at": "q = (1/7, 0, −1/11)", "equivalent_wavevectors": 2, "frequency_cm-1": 33, "speed_km_per_s": 3.8, "lifetime_ps": 41, "percent_of_heat": 2.3}, {"branch": 2, "at": "q = (0, 1/5, 1/11)", "equivalent_wavevectors": 4, "frequency_cm-1": 38, "speed_km_per_s": 5.1, "lifetime_ps": 11, "percent_of_heat": 2.0}, {"branch": 2, "at": "q = (0, 0, 1/11)", "equivalent_wavevectors": 2, "frequency_cm-1": 29, "speed_km_per_s": 5.1, "lifetime_ps": 22, "percent_of_heat": 2.0}, {"branch": 1, "at": "q = (1/7, 1/5, −1/11)", "equivalent_wavevectors": 4, "frequency_cm-1": 46, "speed_km_per_s": 5.0, "lifetime_ps": 12, "percent_of_heat": 1.9}, {"branch": 3, "at": "q = (0, 1/5, 0)", "equivalent_wavevectors": 2, "frequency_cm-1": 51, "speed_km_per_s": 6.4, "lifetime_ps": 10, "percent_of_heat": 1.8}], "heat_capacity_weighted_anharmonic_linewidth_percent_of_frequency": 4.0, "cubic_forces_at_classical_thermal_displacements_percent_of_harmonic": 19, "four_phonon_percent_of_heat_carrying_phonons_scattering": 24, "tunnelling_percent_of_conductivity": 13}, "structure": {"cell": {"a": 6.884, "b": 8.992, "c": 4.733, "beta": 101.81}, "sites": [["Y", "4g", 0, 0.3066, 0], ["Si", "4i", 0.2178, 0, 0.4127], ["O", "2c", 0, 0, 0.5], ["O", "4i", 0.3798, 0, 0.7143], ["O", "8j", 0.2357, 0.1489, 0.2224]], "relaxed_in": "r²SCAN", "starting_structure": "a measured one from the Crystallography Open Database"}, "measured": ["The measured thermal conductivity of the lattice is 6.3 W/(m K), at room temperature, by steady-state thermoreflectance, on a polycrystal (Toher et al., arXiv:2303.02540, 2023).", "Defects scatter too, so a real sample's value tends to lie below a perfect crystal's."], "ground_state": {"method": "r²SCAN", "program": "dft", "energy_above_hull_meV_per_atom": 0, "magnetic_order": "none"}, "notes_on_the_results": {"notes": ["The conductivity would be 37% higher without four-phonon scattering, and unchanged in the relaxation-time approximation.", "Our own correction for the longest sound waves, which phono3py's mesh samples poorly, gives 12% of the conductivity.", "At 600 K its phonons are strongly damped. Heat then also shifts their frequencies, which is left out, and can change the value by a third or more.", "A separate calculation of its harmonic spectrum, by frozen waves, found no imaginary mode at its own wavevectors."]}, "run_times": {"this_property": ["Drawing of randomly displaced supercells: 1 s on 4 vCPUs (AMD EPYC).", "r²SCAN single point, 86 runs: from 8 s (33 atoms, 2×2×2 k-mesh) to 29 s (55 atoms, 6 k-points) on 4 vCPUs, summing to 20 min.", "r²SCAN single point, 46 runs: from 6 s (44 atoms, 12 k-points) to 24 s (55 atoms, 12 k-points) on 16 vCPUs, summing to 8.2 min.", "r²SCAN DFPT permittivity and Born charges with their ground state (11 atoms, 75 k-points): 53 s on 16 vCPUs (Intel Xeon).", "phono3py and FourPhonon, phonon Boltzmann transport with three-phonon scattering and randomly sampled four-phonon processes, after a fit of force constants to given forces (11 atoms, 770 three-phonon q-points): 5.7 min on 16 vCPUs (Intel Xeon).", "Together these used 5.2 vCPU-hours."]}}